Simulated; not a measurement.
{"formula": "C6H14O6", "space_group": "P2_1", "property": "spontaneous polarisation and its reversal", "method": {"name": "r²SCAN+rVV10, by the Berry phase along a path from a relaxed non-polar structure, at 0 K", "program": "The DFT code, with our own scripts for that structure, the path, the branch and the barrier", "known_error": "In our only test against measurement of a route that moves protons, the tilting of thiourea's molecules, the polarisation was 1.9 times the measured one, and in ice a route that passes them between molecules gave one opposite to the molecules' own dipoles."}, "notes": ["The polarisation is the change from the reference, a non-polar structure halfway to the reversed crystal, on the one branch that the Berry phase follows over 7 points of a path from there to the crystal, which are interpolated and not relaxed. It is the charge that this route carries, and one that moves other atoms, or turns whole molecules, can give another size or the opposite sign.", "Protons move on this route. One that turns whole molecules or groups right over isn't tried, and may be far easier, with a polarisation of another size or the opposite sign.", "The reference was relaxed with its symmetry held, and is given with its own axes, origin and order of sites.", "The ideal field comes from the path's steepest slope of the energy against the polarisation, with the whole crystal turning over at once. Real crystals switch at far lower fields, by moving the walls between domains, if they don't break down first.", "References were sought only in the crystal's primitive cell. An antipolar order that needs a larger cell wasn't tried, and could lie far lower, even below the crystal.", "The remaining notes are on the crystal's structure and ground state.", "In a crystal of molecules, the gap in r²SCAN+rVV10 was typically 35 to 45% narrower than by G₀W₀ in our tests."], "caution": "Some of these results are doubtful; see the notes after them.", "values": {"spontaneous_polarisation_μC_per_cm2": 20.8, "switching_barrier_upper_bound_meV_per_atom": 35.3, "polar_well_depth_upper_bound_meV_per_atom": 33.6, "ideal_switching_field_upper_bound_MV_per_cm": 111, "its_components_along_the_axes_μC_per_cm2": {"b": 20.8}, "quanta_between_branches_μC_per_cm2": {"b": 76.7}, "shifts_along_the_polarisation_Å": {"C1": -0.04, "C2": -0.06, "C3": -0.01, "C4": -0.05, "C5": -0.01, "C6": 0.01, "H1": -0.07, "H2": -0.06, "H3": 0.28, "H4": -0.13, "H5": -0.09, "H6": 0.35, "H7": 0.04, "H8": 0.05, "H9": 0.07, "H10": 0.15, "H11": 0.04, "H12": 0.0, "H13": 0.01, "H14": 0.41, "O1": -0.1, "O2": 0.12, "O3": -0.14, "O4": -0.05, "O5": 0.19, "O6": -0.02}, "reference_band_gap_eV": 4.88, "reference_energy_above_the_crystal_meV_per_atom": 33.6, "reference_structure": {"space_group": "C222_1", "cell": {"a": 4.624, "b": 8.387, "c": 17.991}, "sites": [["C", "8c", 0.0864, 0.1714, 0.0746], ["C", "8c", 0.0927, 0.1616, 0.3551], ["C", "8c", 0.0955, 0.1545, 0.2149], ["H", "4a", 0.2886, 0, 0], ["H", "4b", 0, 0.7736, 0.25], ["H", "8c", 0.0424, 0.4617, 0.5969], ["H", "8c", 0.0571, 0.1756, 0.4737], ["H", "8c", 0.2184, 0.042, 0.2143], ["H", "8c", 0.2202, 0.2719, 0.3523], ["H", "8c", 0.22, 0.2787, 0.0757], ["H", "8c", 0.248, 0.4316, 0.173], ["O", "8c", 0.2103, 0.4681, 0.8602], ["O", "8c", 0.214, 0.2154, 0.713], ["O", "8c", 0.2331, 0.4669, 0.5645]]}}, "structure": {"cell": {"a": 4.826, "b": 18.212, "c": 4.911, "beta": 118.12}, "sites": [["C", "2a", 0.0824, 0, 0.3153], ["C", "2a", 0.0812, 0.1392, 0.3671], ["C", "2a", 0.1251, 0.8615, 0.3388], ["C", "2a", 0.2455, 0.2104, 0.3669], ["C", "2a", 0.2545, 0.0721, 0.3358], ["C", "2a", 0.2836, 0.9332, 0.3357], ["H", "2a", 0.0831, 0.1359, 0.5911], ["H", "2a", 0.1306, 0.4986, 0.9085], ["H", "2a", 0.1432, 0.9757, 0.742], ["H", "2a", 0.1258, 0.8563, 0.5619], ["H", "2a", 0.1054, 0.2564, 0.3783], ["H", "2a", 0.2368, 0.3069, 0.978], ["H", "2a", 0.2633, 0.8162, 0.318], ["H", "2a", 0.2798, 0.6175, 0.0577], ["H", "2a", 0.2777, 0.0772, 0.1247], ["H", "2a", 0.2918, 0.5457, 0.4478], ["H", "2a", 0.462, 0.1927, 0.1171], ["H", "2a", 0.4761, 0.2121, 0.5723], ["H", "2a", 0.5052, 0.9356, 0.5527], ["H", "2a", 0.53, 0.9067, 0.116], ["O", "2a", 0.0192, 0.4953, 0.4576], ["O", "2a", 0.1874, 0.3585, 0.9086], ["O", "2a", 0.24, 0.6403, 0.861], ["O", "2a", 0.2758, 0.2201, 0.0939], ["O", "2a", 0.348, 0.9376, 0.082], ["O", "2a", 0.4423, 0.5733, 0.4027]], "relaxed_in": "r²SCAN+rVV10", "starting_structure": "a measured one from the Crystallography Open Database"}, "ground_state": {"method": "r²SCAN+rVV10", "program": "dft", "energy_above_hull_meV_per_atom": 179, "magnetic_order": "none"}, "notes_on_the_results": {"notes": ["The shifts of the crystal's sites run from the reference to the crystal, and are measured from the mean of the O atoms. The largest shift in any direction is 0.60 Å, of H.", "The path has a hump, 68% of the way from the crystal to the reference. It may be far smaller or absent on a better path, and another route could be easier. Without the hump, the barrier would be the reference's own height.", "The path has a gap at every point that was calculated.", "The search went on to far references, which take a large shear, or a shift of over 1.2 Å for some atom or 0.56 Å as a root mean square, but any that DFT was given couldn't be relaxed, or changed too far as it relaxed.", "Of three far references that were found, DFT was given only the nearest two."]}, "run_times": {"this_property": ["r²SCAN+rVV10 relaxation, 8 runs (52 atoms): from 11 s (24 k-points, 2 steps) to 71 s (24 k-points, 13 steps) on 16 vCPUs (Intel Xeon), summing to 4.3 min.", "r²SCAN+rVV10 single point with band energies, 3 runs (52 atoms, 30 k-points): from 15 s (bands at 16 k-points) to 40 s (bands at 18 k-points) on 16 vCPUs (Intel Xeon), summing to 84 s.", "r²SCAN+rVV10 single point with Berry-phase polarisation, 7 runs (52 atoms, 72 k-points): 11 to 19 s each on 16 vCPUs (Intel Xeon), summing to 1.9 min.", "The learned potential PET-OMat, screening of polarisation-switching paths (52 atoms, 3 paths): 3.5 min on 4 vCPUs (AMD EPYC).", "Together these used 2.3 vCPU-hours."]}}